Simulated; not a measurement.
{"formula": "Ti5Si3O", "space_group": "P6_3/mcm", "property": "optical response and colour of a metal", "method": {"name": "r²SCAN", "program": "dft", "known_error": "In our tests on 21 metals, its reflectance near 633 nm missed the measured one by 4 percentage points in the median, but by 19 to 28 in copper, TiN and AuAl₂, and in an earlier test by 38 in VN."}, "notes": ["The spectrum is that of independent particles, without local fields or spin–orbit coupling. The free electrons' damping isn't calculated, but taken as 0.1 eV. The transitions between bands are smeared by 0.1 eV, and their lifetimes, which would smooth peaks and dips, are left out.", "A reflectance is a flat surface's at normal incidence, and the colour is that of its mirror reflection in daylight. They and ε are means over polarisations. The film is free-standing and has that mean ε, and the sunlight is AM1.5G. The sphere is far smaller than the wavelength, and a value for a range is a mean over photon energy.", "The lowest plasmon is taken as the first energy at which ε₁ rises through zero with an ε₂ under 2, or under 5 if that zero is sharp. The strongest peak of energy loss can lie far higher. Over 8 eV ε₁ often grazes zero, so the plasmon can be many eV wide, and another zero could have counted. Its energy hasn't been tested against measurement."], "structure": {"cell": {"a": 7.408, "c": 5.119}, "sites": [["Ti", "4d", "1/3", "2/3", 0], ["Ti", "6g", 0.2373, 0, 0.25], ["Si", "6g", 0.5923, 0, 0.25], ["O", "2b", 0, 0, 0]], "relaxed_in": "r²SCAN", "starting_structure": "a guess, made by putting other elements into another crystal's structure, and relaxing or resizing it with learned potentials"}, "values": {"unscreened_plasma_energy_of_free_electrons_eV": 2.65, "least_unscreened_plasma_energy_over_polarisations_eV": 2.18, "polarisation_of_plasmon_and_onset": "along c", "lowest_plasmon_eV": 18.01, "interband_onset_eV": null, "reflectance_percent": {"450 nm": 49, "550 nm": 52, "633 nm": 52, "650 nm": 53}, "permittivity_at_633_nm": {"ε1": 3.1, "ε2": 21}, "interband_ε2": {"0.5 eV": 65, "0.75 eV": 41, "1 eV": 27, "1.25 eV": 25, "1.5 eV": 24, "2 eV": 20, "3 eV": 13, "5 eV": 8.1}, "colour_CIELAB": {"L*": 77, "a*": -1, "b*": 3, "C*": 4}, "sunlight_absorbed_by_an_opaque_piece_percent": 46, "daylight_through_a_10_nm_film_percent": 23, "width_of_hyperbolic_range_eV": 0.0, "absorption_of_a_small_sphere_in_water_um2_per_um3": {"400 to 700 nm": 14, "700 to 1350 nm": 5.1}, "mean_interband_ε2_from_800_to_2500_nm": 34}, "ground_state": {"method": "r²SCAN", "program": "dft", "energy_above_hull_meV_per_atom": 0, "magnetic_order": "none"}, "notes_on_the_results": {"notes": ["The free electrons' plasma energy is 2.65 eV (2.2 across c and 3.4 along c). The plasmon is given for light polarised along c, where the crystal conducts best. That polarisation's ε₁ first rises through zero at 1.04 eV, but with an ε₂ of 23 that is too damped to count as a plasmon. The lowest zero that is sharp, or has little loss, is the plasmon at 18.01 eV.", "Up to 8 eV, the mean ε₂ of the transitions between bands has a local peak of 10 at 5.6 eV. For light polarised along c, the ε₂ of the transitions between bands is already over 1 at 0.3 eV, the lowest energy that is looked at, so no onset is given. A clear window, in which it stays under 1 just above the plasmon, is looked for only where the plasmon lies under 5 eV.", "At 633 nm, depending on the polarisation, it reflects 51% across c and 54% along c, a contrast of 2 points by the unrounded values.", "Between 0.5 and 5 eV, a small sphere of it in water absorbs with its most prominent peak at 4.84 eV, where its cross-section for each volume is 52 μm² per μm³ and ε is −0.71 + 6.6i for the polarisation that absorbs most. The sphere's plasmon needs ε₁ near −3.5 and a small ε₂.", "From 4.14 eV to 4.90 eV, ε₁ is negative for one polarisation and positive for another, and that is the widest of several such stretches. But to count as hyperbolic it has to be larger in size than ε₂ in both, and no such range is 0.05 eV wide. Within that stretch it comes nearest at 4.56 eV, where ε is 2.3 + 9.3i across c and −2.6 + 8.7i along c."]}, "run_times": {"this_property": ["r²SCAN single point with independent-particle optics (18 atoms, 324 k-points, 126 empty bands): 53 min on 4 vCPUs (AMD EPYC)."]}}